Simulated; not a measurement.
{"formula": "CuTa2O6", "space_group": "Pmmm", "property": "electric field gradients and quadrupole couplings", "method": {"name": "r²SCAN+U (U = 3 eV on Cu)", "program": "dft", "known_error": "In our tests on 74 crystals, none a known magnet or with a U, 83 quadrupole couplings lay typically 10% from the measured ones, but small ones can be far off, and in four salts with nearly degenerate d orbitals Fe's Mössbauer splittings were mostly 1.6 to 3 times too large."}, "notes": ["The gradients are for atoms at rest. Vzz is the tensor's principal value of largest size. A coupling is the size of eQVzz/h, for the isotope's tabulated quadrupole moment Q (Stone, IAEA, INDC(NDS)-0833, 2021). A site's number counts its element's sites in the structure's order.", "Spin–orbit coupling is left out, which can move the gradients at and beside Ta. In our tests it moved some heavy elements' by next to nothing, and Bi's in Bi₂Se₃ by over half.", "The gradients are those of the magnetic state, whose order, uneven filling of the orbitals or slight distortion can give a site a gradient or an asymmetry that the structure's symmetry forbids. Where it makes a site's atoms differ, the largest is given. An NQR line leaves out the hyperfine field of that order, which would split it.", "The remaining notes are on the crystal's structure and ground state.", "In our tests on ten oxides and oxychlorides of divalent Cu, the gap in r²SCAN with a U missed measured ones by 0.4 eV on average, and was from 1.0 too narrow to 0.4 too wide.", "r²SCAN+U can choose the wrong magnetic order, or give one to a crystal that really has none."], "caution": "The crystal's structure or ground state is in some doubt; see the notes after the results.", "values": {"sites": {"Cu1": {"Vzz_1e21_V_per_m2": -12.6, "asymmetry": 0.01, "Vzz_axis": "along c", "isotope": "63Cu", "quadrupole_coupling_size_MHz": 66.8, "highest_NQR_line_MHz": 33.4}, "Cu2": {"Vzz_1e21_V_per_m2": -12.8, "asymmetry": 0.03, "Vzz_axis": "along a", "isotope": "63Cu", "quadrupole_coupling_size_MHz": 68.1, "highest_NQR_line_MHz": 34.1}, "Cu3": {"Vzz_1e21_V_per_m2": -12.6, "asymmetry": 0.05, "Vzz_axis": "along b", "isotope": "63Cu", "quadrupole_coupling_size_MHz": 67.3, "highest_NQR_line_MHz": 33.7}, "Cu4": {"Vzz_1e21_V_per_m2": -12.1, "asymmetry": 0.03, "Vzz_axis": "along c", "isotope": "63Cu", "quadrupole_coupling_size_MHz": 64.6, "highest_NQR_line_MHz": 32.3}, "Ta": {"Vzz_1e21_V_per_m2": 14.5, "asymmetry": 0.25, "isotope": "181Ta", "quadrupole_coupling_size_MHz": 1111, "highest_NQR_line_MHz": 236}, "O1": {"Vzz_1e21_V_per_m2": -1.67, "asymmetry": 0.31, "isotope": "17O", "quadrupole_coupling_size_MHz": 1.04, "highest_NQR_line_MHz": 0.305}, "O2": {"Vzz_1e21_V_per_m2": -4.25, "asymmetry": 0.68, "isotope": "17O", "quadrupole_coupling_size_MHz": 2.63, "highest_NQR_line_MHz": 0.733}, "O3": {"Vzz_1e21_V_per_m2": -3.89, "asymmetry": 0.75, "isotope": "17O", "quadrupole_coupling_size_MHz": 2.41, "highest_NQR_line_MHz": 0.663}, "O4": {"Vzz_1e21_V_per_m2": -1.21, "asymmetry": 0.34, "isotope": "17O", "quadrupole_coupling_size_MHz": 0.747, "highest_NQR_line_MHz": 0.219}, "O5": {"Vzz_1e21_V_per_m2": -4.62, "asymmetry": 0.58, "isotope": "17O", "quadrupole_coupling_size_MHz": 2.86, "highest_NQR_line_MHz": 0.812}, "O6": {"Vzz_1e21_V_per_m2": -4.93, "asymmetry": 0.59, "isotope": "17O", "quadrupole_coupling_size_MHz": 3.05, "highest_NQR_line_MHz": 0.863}}}, "structure": {"cell": {"a": 7.499, "b": 7.516, "c": 7.556}, "sites": [["Cu", "1a", 0, 0, 0], ["Cu", "1b", 0.5, 0, 0], ["Cu", "1c", 0, 0, 0.5], ["Cu", "1h", 0.5, 0.5, 0.5], ["Ta", "8A", 0.2489, 0.2549, 0.2502], ["O", "4u", 0, 0.2979, 0.2952], ["O", "4v", 0.5, 0.1815, 0.188], ["O", "4w", 0.1933, 0, 0.3213], ["O", "4x", 0.2967, 0.5, 0.1954], ["O", "4y", 0.187, 0.1845, 0], ["O", "4z", 0.3207, 0.3083, 0.5]], "relaxed_in": "r²SCAN+U (U = 3 eV on Cu)", "starting_structure": "a calculated one from the Materials Project"}, "ground_state": {"method": "r²SCAN+U", "program": "dft", "energy_above_hull_meV_per_atom": 0, "magnetic_order": "ferrimagnetic"}, "notes_on_the_results": {"notes": ["By Löwdin's projections, Cu1's d orbitals hold 9.26 electrons, and dxy + dx²−y² − (dxz + dyz)/2 − dz² is −0.66, with z along the axis of Vzz; Cu2's d orbitals hold 9.26 electrons, and dxy + dx²−y² − (dxz + dyz)/2 − dz² is −0.66, with z along the axis of Vzz; Cu3's d orbitals hold 9.27 electrons, and dxy + dx²−y² − (dxz + dyz)/2 − dz² is −0.65, with z along the axis of Vzz. These counts move charge from anions to cations, so they compare only between sites with like neighbours, and to about 0.03 electron. A positive imbalance makes Vzz more positive, but uneven p orbitals, which aren't counted, often outweigh it.", "The remaining notes are on the crystal's structure and ground state.", "The electrons with a U may settle in several states, and this is the lowest that a search found in this cell."]}, "run_times": {"this_property": ["r²SCAN+U single point with electric field gradients (36 atoms, 96 k-points, spin-polarised): 51 s on 16 vCPUs (AMD EPYC).", "r²SCAN+U single point (36 atoms, 96 k-points, spin-polarised): 71 s on 16 vCPUs (AMD EPYC).", "Together these used 33 vCPU-minutes."]}}